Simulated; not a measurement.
{"formula": "CsTl3In2Cl6", "space_group": "C2/m", "property": "refractive index and optical absorption", "method": {"name": "r²SCAN+rVV10 by independent particles, moved to HSE06's gap, without excitons, local fields, phonons or spin–orbit coupling", "program": "dft", "known_error": "In our tests on 54 crystals with direct gaps over 1.2 eV, it missed the refractive index measured below the gap by 3% on average, while Abbe numbers were about a quarter too high, and absorption near the edge was often only half the measured."}, "notes": ["The onsets share the error of HSE06's gap. In our tests on ten halides of Tl or Pb, HSE06 without spin–orbit coupling missed the measured gap by 0.3 eV on average, either way.", "In our tests on five halides of Tl or Pb, HSE06's gap with the coupling was 0.4 to 1.0 eV narrower than the measured one.", "Coordinates of k are in the reciprocal axes of the conventional cell.", "The remaining notes are on the crystal's structure and ground state.", "Without spin–orbit coupling, the gap in r²SCAN+rVV10 of a halide of Tl or Pb is typically about 10% too narrow.", "With spin–orbit coupling a gap in r²SCAN+rVV10 is usually too narrow, so it needn't be nearer the real one than the gap without."], "caution": "Some of these results are doubtful; see the notes after them.", "structure": {"cell": {"a": 17.9, "b": 5.456, "c": 7.929, "beta": 115.43}, "sites": [["Cs", "2a", 0, 0, 0], ["Tl", "2c", 0, 0, 0.5], ["Tl", "4i", 0.3359, 0, 0.2777], ["In", "4i", 0.3226, 0, 0.7644], ["Cl", "4i", 0.1747, 0, 0.4242], ["Cl", "4i", 0.1669, 0, -0.0965], ["Cl", "4i", 0.4885, 0, 0.719]], "relaxed_in": "r²SCAN+rVV10", "starting_structure": "a calculated one from the Alexandria database"}, "values": {"refractive_index_at_long_wavelengths": 2.18, "electronic_permittivity": 4.77, "refractive_index_at_589_nm": 2.3, "refractive_index_at_589_nm_by_polarisation": {"nearly perpendicular to the ab plane": 2.27, "along b": 2.32, "at 6° from a": 2.32}, "birefringence_at_long_wavelengths": 0.04, "birefringence_at_589_nm": 0.048, "abbe_number": 12, "onset_of_direct_absorption_at_1_per_μm_eV": 3.1, "onset_above_band_gap_eV": 0.02, "onset_of_direct_absorption_at_10_per_μm_eV": 3.77, "direct_absorption_at_589_nm_per_μm": 0, "efficiency_of_an_ideal_solar_cell_0.5_μm_thick_by_direct_absorption_percent": 3.5}, "ground_state": {"method": "r²SCAN+rVV10", "program": "dft", "energy_above_hull_meV_per_atom": 51, "magnetic_order": "none"}, "notes_on_the_results": {"notes": ["Every transition is moved up by 0.43 eV, which makes the least direct gap 3.08 eV, as in HSE06. That is also its band gap.", "The transition across r²SCAN+rVV10's least direct gap, at the zone-boundary point k = (1, 0, 0), is allowed: its Kane energy 2|p|²/m is 1.98 eV, as a mean over polarisations.", "The polarisations' onsets lie close together: their spread, from where one reaches 1 per μm to where all do, is 0.05 eV.", "Up to 10 eV, the mean ε₂, smoothed by 0.1 eV, has a peak of 8.1 at 5.7 eV.", "Sunlight (AM1.5G) offers 1.5 mA/cm² above the band gap of 3.08 eV, of which a film 500 nm thick on a mirror, with no reflection at its front, absorbs 1.4. With only the radiative loss of a perfect absorber with that gap, a film's efficiency would be 3.5%.", "Spin–orbit coupling, which is left out, narrows the least direct gap by 0.11 eV, and may move the onsets by as much.", "The remaining notes are on the crystal's structure and ground state.", "The crystal's relaxation moved far from the starting structure."]}, "run_times": {"this_property": ["HSE06 single point with band energies (12 atoms, 36 k-points, bands at 6 k-points): 32 s on 16 vCPUs (Intel Xeon).", "r²SCAN+rVV10 single point with independent-particle optics (12 atoms, 48 k-points, 120 bands, k·p interpolation between the k-points): 80 s on 4 vCPUs (Intel Xeon).", "r²SCAN+rVV10 single point with independent-particle optics (12 atoms, 48 k-points, 1 k-point for the optics, 27 empty bands): 58 s on 4 vCPUs (Intel Xeon).", "Together these used 18 vCPU-minutes."]}}